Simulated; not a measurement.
{"formula": "FrTlMnCl4", "space_group": "P2_1/m", "property": "refractive index and optical absorption", "method": {"name": "r²SCAN+U+rVV10 by independent particles, moved to HSE06's gap, without excitons, local fields, phonons or spin–orbit coupling", "program": "dft", "known_error": "We have no test on magnets, and in our tests on 54 other crystals with direct gaps over 1.2 eV, it missed the refractive index measured below the gap by 3% on average."}, "notes": ["In a magnet one shift for all transitions is crude, and those within an ion's own shell, which colour many such crystals, are missing. If p, d or f levels of Tl form a band edge, spin–orbit coupling mixes them, which can brighten a weak or forbidden transition, though not one that parity forbids, and can shrink the spread between polarisations.", "Spin–orbit coupling, which is left out, narrows the band gap by an estimated 0.33 eV, and may move the onsets by as much.", "The onsets share the error of HSE06's gap. In our tests on 44 magnetic insulators of 3d metals, HSE06 missed the measured gap, mostly an edge of absorption, by 0.7 eV on average, and was usually too wide.", "Coordinates of k are in the reciprocal axes of the conventional cell.", "The remaining notes are on the crystal's structure and ground state.", "Nearly all the compounds of Fr from which the hull is built are copies of like elements' compounds, so a missing competing phase is likelier than usual.", "In our tests on five chlorides and bromides, the gap in r²SCAN with a U was up to 1.5 eV too narrow.", "With spin–orbit coupling a gap in r²SCAN+U+rVV10 is usually too narrow, so it needn't be nearer the real one than the gap without.", "r²SCAN+U+rVV10 can choose the wrong magnetic order, or give one to a crystal that really has none."], "caution": "The crystal's structure or ground state is in some doubt; see the notes after the results.", "structure": {"cell": {"a": 6.395, "b": 7.236, "c": 10.335, "beta": 114.18}, "sites": [["Fr", "2e", 0.1553, 0.25, 0.4061], ["Tl", "2e", 0.3239, 0.25, 0.9834], ["Mn", "2e", 0.6742, 0.25, 0.7912], ["Cl", "2e", 0.8815, 0.25, 0.0412], ["Cl", "2e", 0.8893, 0.25, 0.6555], ["Cl", "4f", 0.5612, 0.4861, 0.2637]], "relaxed_in": "r²SCAN+U+rVV10 (U = 1.7 eV on Mn)", "starting_structure": "a guess, made by putting other elements into another crystal's structure, with its cell estimated from like compounds, by learned potentials and a fit to DFT's volumes"}, "values": {"refractive_index_at_long_wavelengths": 1.82, "electronic_permittivity": 3.3, "refractive_index_at_589_nm": 1.86, "refractive_index_at_589_nm_by_polarisation": {"along b": 1.83, "at 44° from a": 1.86, "at 20° from c": 1.88}, "birefringence_at_long_wavelengths": 0.046, "birefringence_at_589_nm": 0.051, "abbe_number": 30, "onset_of_direct_absorption_at_1_per_μm_eV": 4.76, "onset_above_band_gap_eV": 0.07, "onset_of_direct_absorption_at_10_per_μm_eV": 5.26, "direct_absorption_at_589_nm_per_μm": 0, "efficiency_of_an_ideal_solar_cell_0.5_μm_thick_by_direct_absorption_percent": 0.0}, "ground_state": {"method": "r²SCAN+U+rVV10", "program": "dft", "energy_above_hull_meV_per_atom": 53, "magnetic_order": "antiferromagnetic"}, "notes_on_the_results": {"notes": ["Every transition is moved up by 0.60 eV, which makes the least direct gap 4.75 eV, as in HSE06. The band gap in HSE06 is 4.69 eV, and without phonons nothing is absorbed between the two.", "The transition across r²SCAN+U+rVV10's least direct gap, at a point near k = (0.5, 0.28, −0.03), is weak: its Kane energy 2|p|²/m is 0.76 eV, as a mean over polarisations. The first transition at that point whose mean Kane energy is 1 eV or more lies 0.70 eV higher.", "Some polarisation reaches 1 per μm at 4.75 eV, and at 4.97 eV all of them do, a spread of 0.23 eV. The first polarisation lies along a and the last nearly perpendicular to the ab plane, 84° apart.", "Up to 12 eV, the mean ε₂, smoothed by 0.1 eV, has peaks of 4.6 at 7.0 eV and 3.2 at 10.9 eV.", "The remaining notes are on the crystal's structure and ground state.", "The crystal's relaxation moved far from the starting structure."]}, "run_times": {"this_property": ["HSE06 single point with band energies (14 atoms, 12 k-points, bands at 8 k-points, spin-polarised): 48 s on 32 vCPUs (Intel Xeon).", "r²SCAN+U+rVV10 single point with independent-particle optics, 2 runs (14 atoms, 90 k-points, spin-polarised): 1.9 min (1 k-point for the optics, 47 empty bands) and 19 min (86 empty bands, k·p interpolation between the k-points) on 16 vCPUs (Intel Xeon).", "Together these used 5.9 vCPU-hours."]}}